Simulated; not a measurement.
{"formula": "Sr2WO5", "space_group": "C2/c", "property": "Seebeck coefficient against doping and temperature", "of": {"carriers": "holes"}, "method": {"name": "Boltzmann equation at a constant relaxation time, on r²SCAN's bands with spin–orbit coupling", "program": "The DFT code and BoltzTraP2 26.3.1", "known_error": "In our only tests with gaps over 1 eV in r²SCAN, on three oxides and TiCoSb, whose gaps reach 2.2 eV, it fell short of all 14 measured coefficients, typically by a third."}, "notes": ["BoltzTraP2 interpolated the bands from 222 k-points that symmetry leaves distinct, and misses further points near the edges by about 2 meV.", "Each mass is that of one parabolic band with as many holes and the same conductivity or Seebeck coefficient.", "The values without an axis are for grains of all orientations side by side. In so low a symmetry the axes are the conductivity's principal ones, which are found anew at each doping and temperature.", "While one sign of carrier conducts, the coefficient depends on how the relaxation time changes with energy, and not on its length. The second set of values has scattering in proportion to the density of states, which in doped crystals missed measurements by more, nearly always falling short, and sometimes had the wrong sign.", "Doping only moves the Fermi level in the static crystal's bands, which is crude at 10²¹ per cm³. Phonon drag and polarons are left out, and whether the crystal can be so doped or so heated isn't calculated.", "The remaining notes are on the crystal's structure and ground state.", "The gap in r²SCAN is typically 20 to 30% too narrow, by our tests."], "caution": "Some of these results are doubtful; see the notes after them.", "values": {"net_doping_per_cm3": [1e+18, 1e+19, 1e+20, 1e+21], "seebeck_coefficient_microvolt_per_K": {"300 K": [620, 422, 228, 73], "600 K": [704, 506, 310, 130], "900 K": [757, 559, 362, 175]}, "seebeck_coefficient_with_scattering_by_density_of_states_microvolt_per_K": {"300 K": [572, 375, 186, 41], "600 K": [653, 455, 259, 78], "900 K": [700, 501, 304, 113]}, "seebeck_coefficient_by_axis_microvolt_per_K": {"best conducting": {"300 K": [623, 425, 233, 79], "600 K": [711, 513, 317, 136], "900 K": [763, 565, 368, 179]}, "second": {"300 K": [614, 416, 222, 65], "600 K": [691, 493, 296, 113], "900 K": [736, 538, 340, 150]}, "third": {"300 K": [623, 426, 231, 72], "600 K": [724, 526, 331, 170], "900 K": [810, 612, 416, 240]}}, "conductivity_over_relaxation_time_1e18_per_ohm_m_s": {"300 K": [0.014, 0.14, 1.4, 12], "600 K": [0.012, 0.12, 1.2, 11], "900 K": [0.01, 0.1, 1.0, 8.9]}, "conductivity_over_relaxation_time_by_axis_1e18_per_ohm_m_s": {"best conducting": {"300 K": [0.022, 0.22, 2.2, 21], "600 K": [0.02, 0.2, 2.0, 19], "900 K": [0.017, 0.17, 1.7, 15]}, "second": {"300 K": [0.017, 0.17, 1.7, 14], "600 K": [0.014, 0.14, 1.4, 12], "900 K": [0.011, 0.11, 1.1, 8.9]}, "third": {"300 K": [0.0027, 0.027, 0.27, 2.4], "600 K": [0.0026, 0.026, 0.26, 2.4], "900 K": [0.0025, 0.025, 0.25, 2.5]}}, "fermi_level_below_the_valence_band_top_eV": {"300 K": [-0.12, -0.06, 0.0, 0.12], "600 K": [-0.3, -0.18, -0.06, 0.1], "900 K": [-0.51, -0.33, -0.15, 0.06]}, "conductivity_mass_in_electron_masses": {"300 K": [2.0, 2.0, 2.0, 2.3], "600 K": [2.3, 2.3, 2.3, 2.6], "900 K": [2.8, 2.8, 2.8, 3.2]}, "seebeck_mass_in_electron_masses": {"300 K": [2.7, 2.7, 2.6, 2.5], "600 K": [2.6, 2.6, 2.6, 2.5], "900 K": [2.6, 2.6, 2.6, 2.6]}, "highest_power_factor_over_relaxation_time_1e10_W_per_m_K2_s": {"300 K": 8.5, "600 K": 19, "900 K": 27}, "doping_at_that_power_factor_per_cm3": {"300 K": 3e+20, "600 K": 7e+20, "900 K": 1e+21}, "seebeck_coefficient_at_that_power_factor_microvolt_per_K": {"300 K": 146, "600 K": 160, "900 K": 175}, "gap_of_these_bands_eV": 2.81}, "structure": {"cell": {"a": 11.365, "b": 5.675, "c": 7.717, "beta": 109.68}, "sites": [["Sr", "8f", 0.172, 0.474, 0.3356], ["W", "4a", 0, 0, 0], ["O", "4e", 0, 0.0697, 0.25], ["O", "8f", 0.1267, 0.2361, 0.5881], ["O", "8f", 0.129, 0.2256, 0.0394]], "relaxed_in": "r²SCAN", "starting_structure": "a calculated one from the Alexandria database"}, "ground_state": {"method": "r²SCAN", "program": "dft", "energy_above_hull_meV_per_atom": 64, "magnetic_order": "none"}, "notes_on_the_results": {"notes": ["The bands have a gap of 2.81 eV, against a gap of 2.86 eV without spin–orbit coupling.", "Within 0.3 eV of their top, the valence bands have maxima at the zone-boundary point k = (1, 0, 0) (one valley). Here k is in the reciprocal axes of the conventional cell. Valleys with a barrier of under 15 meV between them count as one.", "The highest power factor is sought among the dopings of 10¹⁷ to 10²¹ per cm³ that give the coefficient the carriers' own sign, and leave the Fermi level within 0.5 eV of the gap. At 900 K it is still rising at one of those limits.", "The remaining notes are on the crystal's structure and ground state.", "The crystal lies 64 meV per atom above another structure of this formula, one from our own calculations in space group C2/m.", "Another structure of this formula, one from the Materials Project in space group Pnma, lies 51 meV per atom below the crystal."]}, "run_times": {"this_property": ["r²SCAN+SOC single point with band energies, 2 runs (16 atoms, 45 k-points): 23 s (bands at 57 k-points) and 57 s (bands at 205 k-points) on 16 vCPUs (AMD EPYC).", "BoltzTraP2, band interpolation and Boltzmann transport (16 atoms, 15 bands, 222 irreducible k-points): 6 s on 4 vCPUs (Intel Xeon).", "BoltzTraP2, band interpolation and search for valleys (16 atoms, 15 bands, 222 irreducible k-points): 2 s on 4 vCPUs (Intel Xeon).", "Together these used 22 vCPU-minutes."]}}